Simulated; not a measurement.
{"formula": "TiP2S6", "space_group": "P4_2/m", "property": "effective masses", "method": {"name": "r²SCAN without spin–orbit coupling or phonons, as the bare bands' conductivity masses, averaged over each edge's carriers at 300 K", "program": "The DFT code and BoltzTraP2 26.3.1", "known_error": "In our tests against HSE06 with spin–orbit coupling, r²SCAN's mean masses were 8% off for the electrons of 12 semiconductors and 13% off for the holes of nine, which were mostly too light."}, "notes": ["A carrier's mass is the harmonic mean over directions.", "The distance to the next band is the least at one k-point, among the states within 0.1 eV of the edge.", "The remaining notes are on the crystal's structure and ground state.", "The gap in r²SCAN is typically 20 to 30% too narrow, by our tests."], "values": {"electron_mass_mₑ": 1.9, "electron_masses_by_direction_mₑ": {"in the ab plane": 2.5, "along c": 1.4}, "electron_density_of_states_mass_mₑ": 1.9, "effective_density_of_conduction_states_at_300_K_per_cm3": 6.7e+19, "conduction_bottom_at": "M", "distance_to_the_next_conduction_band_eV": 0.11, "hole_mass_mₑ": 0.78, "hole_masses_by_direction_mₑ": {"in the ab plane": 1.7, "along c": 0.38}, "hole_density_of_states_mass_mₑ": 3.1, "effective_density_of_valence_states_at_300_K_per_cm3": 1.4e+20, "valence_top_at": "Γ", "distance_to_the_next_valence_band_eV": 0.0}, "structure": {"cell": {"a": 6.692, "c": 9.402}, "sites": [["Ti", "2e", 0, 0, 0.25], ["P", "4j", 0.051, 0.3391, 0], ["S", "4j", 0.1868, 0.8473, 0], ["S", "8k", 0.201, 0.2962, 0.1834]], "relaxed_in": "r²SCAN", "starting_structure": "a guess, made by putting other elements into another crystal's structure, and relaxing or resizing it with learned potentials"}, "ground_state": {"method": "r²SCAN", "program": "dft", "energy_above_hull_meV_per_atom": 81, "magnetic_order": "none"}, "notes_on_the_results": {"notes": ["Two bands meet at the valence top, to within 5 meV.", "The remaining notes are on the crystal's structure and ground state.", "The crystal lies 81 meV per atom above another structure of this formula, a measured one (COD 1528603) in space group Fdd2."]}, "run_times": {"this_property": ["r²SCAN single point with band energies (18 atoms, 36 k-points, bands at 22 k-points): 28 s on 4 vCPUs (Intel Xeon).", "r²SCAN single point with band energies, 5 runs (18 atoms, 36 k-points): from 8 s (bands at 148 k-points) to 14 s (bands at 320 k-points) on 16 vCPUs (AMD EPYC), summing to 62 s.", "BoltzTraP2, band interpolation and Boltzmann transport (18 atoms, 8 bands, 651 irreducible k-points): 12 s on 4 vCPUs (AMD EPYC).", "Together these used 19 vCPU-minutes."]}}